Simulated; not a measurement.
{"formula": "RbNa2Fe3(P2O7)2Cl", "space_group": "C2/c", "property": "relaxed structure and formation energy", "method": {"name": "r²SCAN+U (U = 2.5 eV on Fe)", "program": "dft", "known_error": "On oxides and halides with a U in our tests, it missed measured formation enthalpies by 0.03 eV per atom and volumes by 1% on average. Its competing phases and elements may have used any of our builds. Put on one zero, their energies agreed within 0.13 meV per atom in nine of ten, but about one magnetic run in fifty ended in another state."}, "notes": ["A learned potential took the relaxation's first steps, and DFT finished it. No distortion of lower symmetry was looked for, except any that an order of spins or orbitals brings, so the crystal may be unstable against one.", "The hull is built from a list of measured and predicted phases of these elements, in the same method. Most of those were relaxed by a learned potential and then loosely by DFT, which in a few left the potential's cell as it was.", "The energies of the metals with a U, and of O₂, F₂ and Cl₂, each have a shift that is fitted to measured formation enthalpies.", "A label such as Fe1 counts that element's sites, in the structure's order.", "Our list of phases has no other structure of this formula, so none was compared.", "Its gap is called direct or indirect in the zone of the magnetic cell, which is twice as large as the crystal's primitive cell and folds its bands.", "In our tests on oxides, the gap in r²SCAN with a U missed measured ones by 0.5 eV on average, and was about as often too wide as too narrow.", "r²SCAN+U can choose the wrong magnetic order, or give one to a crystal that really has none."], "caution": "Some of these results are doubtful; see the notes after them.", "values": {"formation_energy_eV_per_atom": -2.315, "energy_above_hull_meV_per_atom": 0, "band_gap_eV": 3.54, "gap_is_direct": true, "least_direct_gap_eV": 3.54, "density_g_per_cm3": 3.49, "volume_Å3_per_atom": 13.0, "magnetic_order": "antiferromagnetic", "kind_of_order_is_decided_in_this_method": true, "net_moment_μB_per_formula_unit": 0.0, "dimensions_of_bonding": 3, "is_polar": false, "nearest_neighbours_Å": {"P–O": 1.51, "Fe–O": 1.96, "Na–O": 2.33, "Fe–Cl": 2.49, "Rb–O": 3.14}, "neighbours": {"Rb": "12 O at 3.14 to 3.60 Å and 2 Cl at 3.43 Å [2 more O at 3.84 Å]", "Na": "6 O at 2.33 to 2.74 Å [1 more O at 3.06 Å]", "Fe1": "4 O (2 at 1.96 and 2 at 2.30 Å, the nearest two 162° apart) and 2 Cl at 2.49 and 2.71 Å [FeO₄Cl₂ octahedron, uneven bonds, angles 81 to 99°]", "Fe2": "5 O (1 at 2.05, 2 at 2.11 and 2 at 2.19 Å) and 1 Cl at 2.82 Å [FeO₅Cl octahedron, angles 75 to 102°]", "P1 and P2": "4 O at 1.51 to 1.62 Å", "O1": "1 P at 1.51 Å, 1 Fe at 1.96 Å (P–O–Fe 128°) and 2 Rb at 3.14 and 3.15 Å", "O2": "2 P at 1.61 and 1.62 Å (133° apart) and 2 Rb at 3.14 and 3.42 Å", "O3": "1 P at 1.52 Å and 2 Fe at 2.19 and 2.30 Å", "O4": "1 P at 1.52 Å, 1 Fe at 2.11 Å, 2 Na at 2.35 and 2.74 Å and 1 Rb at 3.26 Å", "O5": "1 P at 1.53 Å, 1 Fe at 2.05 Å (P–O–Fe 128°), 1 Na at 2.42 Å and 1 Rb at 3.60 Å", "O6": "1 P at 1.52 Å, 1 Fe at 2.19 Å and 2 Na at 2.38 and 2.48 Å", "O7": "1 P at 1.51 Å, 1 Fe at 2.11 Å and 1 Na at 2.33 Å", "Cl": "4 Fe (1 at 2.49, 1 at 2.71 and 2 at 2.82 Å) and 2 Rb at 3.43 Å"}, "shortest_distances_of_other_pairs_Å": {"Na–P": 3.05, "Na–Na": 3.5, "Na–Fe": 3.51, "Rb–P": 3.52, "Fe–Fe": 3.6}, "lowest_mixture_of_other_formulas": [{"formula": "Fe2P2O7", "space_group": "P2_1/c", "share_of_atoms": 0.44, "formation_energy_eV_per_atom": -2.231, "structure_is_from": "the Materials Project"}, {"formula": "NaFePO4", "space_group": "Pnma", "share_of_atoms": 0.28, "formation_energy_eV_per_atom": -2.311, "structure_is_from": "the Materials Project"}, {"formula": "NaPO3", "space_group": "P-1", "share_of_atoms": 0.2, "formation_energy_eV_per_atom": -2.496, "structure_is_from": "the Materials Project"}, {"formula": "RbCl", "space_group": "Fm-3m", "share_of_atoms": 0.08, "formation_energy_eV_per_atom": -2.213, "structure_is_from": "the Materials Project"}], "energy_above_that_mixture_meV_per_atom": -10}, "measured": ["Measured at an unlisted temperature: a = 20.827 Å, b = 5.192 Å, c = 13.709 Å and β = 118.82° (Gao et al., Inorganic Chemistry, 2014; COD 4341742). The relaxed volume is 0.1% larger. In the measured cell, the relaxed fractional coordinates put every atom within 0.08 Å of its measured place.", "Measured: volume 12.99 Å³/atom (293 K, diffraction)."], "structure": {"cell": {"a": 20.886, "b": 5.194, "c": 13.706, "beta": 119.04}, "sites": [["Rb", "4a", 0, 0, 0], ["Na", "8f", 0.2205, 0.0362, 0.1521], ["Fe", "4e", 0, 0.5579, 0.25], ["Fe", "8f", 0.1533, 0.0087, 0.8417], ["P", "8f", 0.118, 0.4859, 0.6721], ["P", "8f", 0.1585, 0.4766, 0.4925], ["O", "8f", 0.0392, 0.5008, 0.6477], ["O", "8f", 0.1072, 0.4666, 0.0487], ["O", "8f", 0.1194, 0.3728, 0.8837], ["O", "8f", 0.1511, 0.2179, 0.7081], ["O", "8f", 0.1571, 0.1861, 0.4746], ["O", "8f", 0.1684, 0.3034, 0.247], ["O", "8f", 0.2329, 0.4194, 0.0747], ["Cl", "4e", 0, 0.0363, 0.25]], "relaxed_in": "r²SCAN+U (U = 2.5 eV on Fe)", "before_relaxation": {"source": "a measured one from the Crystallography Open Database", "space_group": "C2/c", "cell": {"a": 20.827, "b": 5.192, "c": 13.709, "beta": 118.82}, "sites": [["Rb", "4a", 0, 0, 0], ["Na", "8f", 0.221, 0.031, 0.151], ["Fe", "4e", 0, 0.5599, 0.25], ["Fe", "8f", 0.1538, 0.0103, 0.8423], ["P", "8f", 0.118, 0.4898, 0.6724], ["P", "8f", 0.158, 0.4794, 0.4927], ["O", "8f", 0.0392, 0.4941, 0.6481], ["O", "8f", 0.1072, 0.4601, 0.0495], ["O", "8f", 0.1196, 0.3681, 0.8851], ["O", "8f", 0.154, 0.2282, 0.7102], ["O", "8f", 0.1552, 0.1898, 0.4737], ["O", "8f", 0.1656, 0.2945, 0.2459], ["O", "8f", 0.2327, 0.4212, 0.0738], ["Cl", "4e", 0, 0.0392, 0.25]]}}, "notes_on_the_results": {"notes": ["Through its 6 O, Na shares edges with 2 Na, 2 Fe and 1 P, and corners with 2 Fe and 4 P. Through its 4 O and 2 Cl, Fe1 shares edges with 2 Fe, and corners with 4 Fe (Fe–Cl–Fe 95 to 180°) and 4 P. Through its 5 O and 1 Cl, Fe2 shares edges with 2 Na and 1 Fe, and corners with 2 Na, 2 Fe (Fe–Cl–Fe 95 to 171°) and 5 P. Through its 4 O, P1 shares an edge with 1 Na, and corners with 2 Na, 3 Fe and 1 P (P–O–P 133°). Through its 4 O, P2 shares corners with 2 Na, 4 Fe and 1 P (P–O–P 133°). That count leaves out Rb.", "The formation energy is relative to bcc Rb, bcc Na, Fe's fitted energy, black P (measured enthalpies usually start from red P or else from white P, which lies higher), O₂'s fitted energy and Cl₂'s fitted energy.", "The relaxed crystal is itself among the listed phases, one from the Materials Project, and the Materials Project or the COD lists a sample in its space group.", "Occupations of the d shells' natural orbitals, out of 1 for each spin, with U = 2.5 eV on Fe: Fe1, majority 1.00 × 4, 0.98 and minority 0.99, 0.13, 0.06, 0.05, 0.03; Fe2, majority 1.00 × 3, 0.99 × 2 and minority 0.99, 0.11, 0.06, 0.03, 0.02.", "The electrons with a U may settle in several states, and this is the lowest that a search found in this cell."]}, "run_times": {"relaxation_and_ground_state": ["The learned potential PET-OMat, first guess at the structure, which DFT may not use (50 atoms): 13 s on 4 vCPUs (AMD EPYC).", "r²SCAN+U single point, 4 runs (spin-polarised): from 75 s to 95 s (both of those: 50 atoms, 24 k-points) on 4 vCPUs, summing to 5.7 min.", "r²SCAN+U single point, 2 runs (spin-polarised): 29 s (50 atoms, 24 k-points) and 56 s (100 atoms, 12 k-points, light settings) on 16 vCPUs.", "r²SCAN+U single point, 4 runs (spin-polarised): from 4 s (100 atoms, 12 k-points, light settings) to 6 s (50 atoms, 80 k-points) on one H100 GPU, summing to 20 s.", "r²SCAN+U search for the lowest filling of the orbitals (50 atoms, 9 k-points, spin-polarised, light settings): 13 min on 4 vCPUs (Intel Xeon 6975P-C).", "r²SCAN+U search for the lowest filling of the orbitals (100 atoms, 4 k-points, spin-polarised, light settings): 53 s on 16 vCPUs (AMD EPYC).", "r²SCAN+U relaxation (50 atoms, 24 k-points, spin-polarised, 8 steps): 68 s on 16 vCPUs (Intel Xeon).", "r²SCAN+U single point, 26 runs: from 12 s (50 atoms, 24 k-points, light settings) to 2.7 min (100 atoms, 40 k-points, spin-polarised) on 16 vCPUs, summing to 20 min.", "r²SCAN+U single point with band energies, 2 runs (100 atoms, 40 k-points, spin-polarised): 4.9 min (bands at 14 k-points) and 12 min (bands at 52 k-points) on 16 vCPUs.", "Together these used 12 vCPU-hours and 20 s of an H100."]}}